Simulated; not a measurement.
{"formula": "Mn3FeTe6", "space_group": "R3", "property": "band gap", "method": {"name": "HSE06, without phonons or spin–orbit coupling", "program": "dft", "known_error": "In our tests HSE06 left no gap in two magnets that are measured to have one of about 1 eV or more."}, "notes": ["The calculation keeps the crystal's symmetry, so it could miss a gap that needs orbitals or charges to order, or atoms to pair.", "The remaining notes are on the crystal's structure and ground state.", "r²SCAN can give a metal moments that are too large, or that the real one lacks, and can choose the wrong order."], "values": {"band_gap_eV": 0.0}, "structure": {"cell": {"a": 7.021, "c": 18.297}, "sites": [["Mn", "3a", 0, 0, 0], ["Mn", "3a", 0, 0, 0.1818], ["Mn", "3a", 0, 0, 0.5], ["Fe", "3a", 0, 0, 0.681], ["Te", "9b", -0.0156, 0.6524, 0.9246], ["Te", "9b", -0.0125, 0.3336, 0.423]], "relaxed_in": "r²SCAN", "starting_structure": "a calculated one from the Alexandria database"}, "ground_state": {"method": "r²SCAN", "program": "dft", "energy_above_hull_meV_per_atom": 72, "band_gap_eV": 0.0, "band_gap_with_spin_orbit_eV": 0.0, "magnetic_order": "ferrimagnetic"}, "notes_on_the_results": {"notes": ["Neither spin has a gap at the Fermi level in HSE06."]}, "run_times": {"this_property": ["HSE06 single point with band energies, 2 runs (10 atoms, 4×4×4 k-mesh, bands at 8 k-points, spin-polarised): 1.9 to 2.7 min each on 16 vCPUs (AMD EPYC).", "PBEsol+U single point, 4 runs (10 atoms, 2×2×2 k-mesh, spin-polarised): 9 to 43 s each on 4 vCPUs (Intel Xeon), summing to 87 s.", "PBEsol+U search for the lowest filling of the orbitals (10 atoms, 2×2×2 k-mesh, spin-polarised, light settings): 3.0 min on 4 vCPUs (Intel Xeon).", "Together these used 91 vCPU-minutes."]}}